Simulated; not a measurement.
{"formula": "InSe", "space_group": "P6_3/mmc", "property": "point defect", "of": {"defect": "Sb on Se's site"}, "method": {"name": "r²SCAN+rVV10 supercell at one k-point, searched from several starting structures in PBEsol, corrected for its size, and set against HSE06's band edges", "program": "VASP 6.6.1, with our DFT code for the band edges and the permittivity, and pydefect 0.10.1 for the correction", "known_error": "Twenty-four acceptors' levels were 0.26 eV from measured ones on average, and mostly too deep; formation energies were 0.5 eV off for Schottky and Frenkel pairs, nearly all in halides, and a like calculation of neutral oxygen vacancies was 0.8 eV off."}, "notes": ["Charges from +1 to −1 were calculated, in a supercell of 56 atoms whose images lie 10.6 Å apart. There, at one mean-value k-point, away from Γ, VASP relaxed seven defect structures with PBEsol, and then, with r²SCAN+rVV10, the best at each charge that the defect held. A relaxation stops, often at its first step in the second functional, once it is predicted to gain under 4 meV more in the first or 8 meV in the second, and that gain is counted. One that runs out of steps may have up to 50 meV left. The size correction (after Kumagai and Oba) uses a static permittivity of 7.4 to 10.5 by axis."], "caution": "Some of these results are doubtful; see the notes after them.", "values": {"host_band_gap_eV": 1.2, "stable_charges": [0, -1], "transition_levels": [{"charges": "0/-1", "above_valence_band_eV": 0.34, "below_conduction_band_eV": 0.86}], "formation_energy_with_fermi_level_at_valence_band_top_eV": {"+1": 1.79, "0": 1.25, "-1": 1.58}, "formation_energy_with_fermi_level_in_mid_gap_eV": 0.98, "growth_for_these_energies": {"favours_the_defect": "most", "chemical_potentials_from_elements_at_0_K_eV": {"Sb": -0.4, "Se": -1.31}, "in_equilibrium_with": ["solid InSb from the Materials Project"]}, "unpaired_electrons": {"0": 1, "-1": 0}, "capture_of_a_carrier": {"charge_before": 0, "captures": "electron", "zero_phonon_line_eV": 0.86, "relaxation_energy_eV": 0.23, "mean_phonon_energy_meV": 14, "huang_rhys_factor": 16.3, "classical_barrier_to_nonradiative_capture_eV": 0.45, "emission_peak_if_radiative_eV": 0.64, "emission_width_at_300_K_eV": 0.26}}, "structure": {"cell": {"a": 4.017, "c": 16.931}, "sites": [["In", "4f", "1/3", "2/3", 0.1677], ["Se", "4f", "1/3", "2/3", 0.5928]], "relaxed_in": "r²SCAN+rVV10", "starting_structure": "a calculated one from the Materials Project"}, "ground_state": {"method": "r²SCAN+rVV10", "program": "our DFT code", "energy_above_hull_meV_per_atom": 0, "magnetic_order": "none"}, "notes_on_the_results": {"notes": ["Aligned by the mean electrostatic potential, HSE06's valence-band top lies 0.18 eV below r²SCAN+rVV10's, and its conduction-band bottom 0.17 eV above r²SCAN+rVV10's, whose gap is 0.84 eV with the supercell's settings. Unless it is said below, a deep level stays put while those edges move, so its depth changes by that edge's shift.", "At a charge of −1, it has 3 In at 2.76 Å, where Se had 3 In at 2.64 Å, and lies 0.3 Å off the site. At a charge of 0, with one unpaired electron and 38% of the atoms' spin on one Sb, it has 3 In at 2.76 Å, where Se had 3 In at 2.64 Å.", "At a charge of 0 the defect can capture an electron from the conduction-band bottom, which frees 0.86 eV. The atoms then move, by 4.2 amu^½ Å in mass-weighted distance, and give 0.23 eV to phonons, so the emission peaks at 0.64 eV. Of that relaxation, 0.06 eV is the correction for the cell's size, mostly for the ions' polarisation beyond it. The motion and its forces are only those within the cell. By the forces that set off that motion, the phonons' mean energy is 14 meV, and so the Huang–Rhys factor is 16. That makes the band 0.13 eV wide at half its height in the cold, and 0.26 eV at 300 K. The two states' parabolas cross 0.45 eV up, which is the classical barrier to capture without light. Any error in HSE06's gap passes into these energies. Stiff modes rule the phonons' mean energy, so the Huang–Rhys factor is a lower bound. In our tests in GaN, this method's emission peaks were 0.15 to 0.9 eV too low.", "At a charge of +1, where it isn't stable, the last carriers may be the band's own, which only so small a cell holds near the defect. Only the nearest neighbours are listed, so longer bonds may be left out.", "The remaining notes are on the crystal's structure and ground state.", "At its size, the gap in r²SCAN+rVV10 is typically 20 to 40% too narrow, by our tests, and can be under half the real one."]}, "run_times": {"this_property": ["Our DFT code, r²SCAN single point, 2 runs (8 atoms): 5 s (72 k-points) and 9 s (243 k-points) on 4 vCPUs (Intel Xeon 6975P-C).", "Our DFT code, r²SCAN single point with band energies, 3 runs (8 atoms): from 6 s (98 k-points, bands at 4 k-points) to 9 s (128 k-points, bands at 78 k-points) on 4 vCPUs, summing to 23 s.", "Our DFT code, HSE06 single point (8 atoms, 98 k-points): 26 s on 16 vCPUs (AMD EPYC).", "Our DFT code, r²SCAN DFPT Γ-point phonons, permittivity and Born charges with their ground state (8 atoms, 128 k-points, 128-point k-mesh for the density and further k-points of its own for the field's response): 24 s on 16 vCPUs (AMD EPYC).", "pydefect, finite-size charge corrections, 8 runs: 2 to 3 s each on 4 vCPUs (AMD EPYC), summing to 18 s.", "Its runs, timed or not, include those on the perfect crystal, and any on an element, but not those behind its hull of competing phases."]}}